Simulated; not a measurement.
{"formula": "Ca2Rh3PtAs4", "space_group": "P-4m2", "property": "Bader charges", "method": {"name": "r²SCAN, with Bader's analysis of the density", "program": "our DFT code", "known_error": "In our tests on over 100 crystals, our DFT code's and VASP's mean charges of an element differed by 0.01 e in the median, and by about 0.3 e at most, in perchlorates, where our DFT code's match a calculation with all the electrons."}, "notes": ["Sites are numbered by element in the order of the structure's list, and are given only where an element's atoms differ by 0.05 e or more.", "A Bader charge is not an oxidation state: in a salt it's usually smaller, and in an alloy it also counts how the atoms share the space.", "Our own script averages the atoms' charges, and gives any maximum of the density on a bond between two like atoms of a non-metal or metalloid to those atoms.", "Electrons between the atoms, as in an electride, count as an atom's unless the density has a maximum there.", "The values leave out spin–orbit coupling.", "The remaining notes are on the crystal's structure and ground state.", "The magnetic orders were compared without spin–orbit coupling, which is strong on Rh, and can change which is lowest."], "caution": "The crystal's structure or ground state is in some doubt; see the notes after the results.", "values": {"mean_charges_e": {"Ca": 1.44, "Rh": -0.47, "Pt": -0.65, "As": -0.2}, "charges_of_unlike_sites_e": {"Rh1": -0.27, "Rh2": -0.57}, "mean_basin_volumes_Å3": {"Ca": 13.5, "Rh": 19.3, "Pt": 22.1, "As": 18.8}}, "structure": {"cell": {"a": 4.288, "c": 9.902}, "sites": [["Ca", "2g", 0, 0.5, 0.2567], ["Rh", "1a", 0, 0, 0], ["Rh", "2g", 0, 0.5, 0.6183], ["Pt", "1b", 0.5, 0.5, 0], ["As", "1c", 0.5, 0.5, 0.5], ["As", "1d", 0, 0, 0.5], ["As", "2g", 0, 0.5, 0.8615]], "relaxed_in": "r²SCAN", "starting_structure": "a calculated one from the Alexandria database"}, "ground_state": {"method": "r²SCAN", "program": "our DFT code", "energy_above_hull_meV_per_atom": 98, "magnetic_order": "ferromagnetic", "kind_of_order_is_decided_in_this_method": false}, "notes_on_the_results": {"notes": ["The remaining notes are on the crystal's structure and ground state.", "The magnetic order is undecided, since the lowest states are too close to rank with confidence. DFT often gives a metal weak moments that the real one lacks, so this one's may not be real."]}, "run_times": {"this_property": ["Our DFT code, r²SCAN single point with Bader charges (10 atoms, 512 k-points, spin-polarised): 64 s on 16 vCPUs (Intel Xeon)."]}}